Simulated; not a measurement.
{"formula": "EuMn2O5", "space_group": "Pbam", "property": "Mössbauer parameters", "of": {"nucleus": "151Eu"}, "method": {"name": "r²SCAN", "program": "dft", "known_error": "In our tests its isomer shifts missed 26 measured ones by 1.3 mm/s on average, of a range of 14."}, "notes": ["The parameters are for atoms at rest. Velocities are for the γ ray of 21.54 keV. They are calculated without the U, on the structure and in the magnetic order that r²SCAN+U gave. The coupling is eQVzz, for the ground level's tabulated quadrupole moment Q of +903 mb (Stone, IAEA, INDC(NDS)-0833, 2021).", "The isomer shift is against EuF₃, from the density at the nucleus by a straight line that is fitted to the measured shifts of 26 sites. It spreads the shifts of Eu(II) about half as widely again as they are measured. For Eu(III) it has held only in oxides and a fluoride. Beside Cl and Br, r²SCAN left that ion partly divalent, and its shift 4 mm/s too low. We haven't compared this nucleus's calculated couplings with measured ones.", "Spin–orbit coupling is left out, which can move the gradients at and beside Eu. In our tests it moved some heavy elements' by next to nothing, and Bi's in Bi₂Se₃ by over half.", "The gradients are those of the magnetic state, whose order, uneven filling of the orbitals or slight distortion can give a site a gradient or an asymmetry that the structure's symmetry forbids.", "In a metal, Eu that is really trivalent or of intermediate valence can come out too nearly divalent, with a shift that is several mm/s too low.", "The remaining notes are on the crystal's structure and ground state.", "r²SCAN can make the volume of a compound of divalent Eu 5% too small. It also binds trivalent Eu too weakly, by about 0.6 eV for each Eu atom beyond its usual error, in our test against measurement.", "r²SCAN+U can choose the wrong magnetic order, or give one to a crystal that really has none."], "caution": "The crystal's structure or ground state is in some doubt; see the notes after the results.", "values": {"sites": {"Eu": {"isomer_shift_mm_per_s": -0.1, "quadrupole_coupling_mm_per_s": null}}}, "structure": {"cell": {"a": 7.41, "b": 8.551, "c": 5.735}, "sites": [["Eu", "4g", 0.141, 0.3301, 0], ["Mn", "4e", 0, 0, 0.2559], ["Mn", "4h", 0.0906, 0.65, 0.5], ["O", "4f", 0, 0.5, 0.2774], ["O", "4g", 0.1582, 0.0541, 0], ["O", "4h", 0.1512, 0.0671, 0.5], ["O", "8i", 0.1036, 0.7946, 0.2485]], "relaxed_in": "r²SCAN+U (U = 1.7 eV on Mn)", "starting_structure": "a measured one from the Crystallography Open Database"}, "ground_state": {"method": "r²SCAN+U", "program": "dft", "energy_above_hull_meV_per_atom": 0, "magnetic_order": "ferromagnetic", "kind_of_order_is_decided_in_this_method": false}, "notes_on_the_results": {"notes": ["At Eu the calculation gives a quadrupole coupling eQVzz of +11.38 mm/s, from Vzz = +9.05 along c and η = 0.21, with Vzz in 10²¹ V/m².", "No quadrupole coupling is given as a value, since the f shell isn't half full, and this calculation can't be relied on for which of its orbitals are filled.", "No hyperfine field is given, since in our tests at Eu and Gd its contact part was 3 to 8 times the whole measured field.", "The remaining notes are on the crystal's structure and ground state.", "Its Eu has a moment of about 6 μB, which marks it as trivalent, or nearly so. The real trivalent ion has no moment in its ground state, since its orbital moment, which is left out here, cancels its spin. r²SCAN+U also puts its one empty majority-spin 4f level at or just above the Fermi level, which closes any real gap or makes it far too narrow.", "The magnetic order is undecided, since the lowest states are too close to rank with confidence.", "The gap depends on the order: in r²SCAN+U and on the same k-points, another state, with opposed spins and no net moment, has a gap of 0.27 eV.", "The electrons with a U may settle in several states, and this is the lowest that a search found in this cell.", "The ground state's Fermi level lies about 0.2 eV below a gap of about 1.2 eV, with 4 holes between them for every 32 atoms. r²SCAN puts europium's filled 4f states too high, which often closes a gap, and then makes its magnetic order unreliable. In that functional the crystal's electrons nearly fill whole bands, so the real one may well be a semiconductor."]}, "run_times": {"this_property": ["r²SCAN single point (32 atoms, 24 k-points, spin-polarised): 3.6 min on 4 vCPUs (AMD EPYC).", "r²SCAN single point (32 atoms, 240 k-points, spin-polarised): 5.7 min on 16 vCPUs (AMD EPYC).", "r²SCAN single point with electric field gradients, 2 runs (32 atoms, spin-polarised): 3.5 min (144 k-points) and 6.0 min (280 k-points) on 16 vCPUs (AMD EPYC).", "Together these used 4.3 vCPU-hours."]}}